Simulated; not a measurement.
{"formula": "NaSrIrH6", "space_group": "F-43m", "property": "refractive index and optical absorption", "method": {"name": "r²SCAN with spin–orbit coupling, by independent particles, with the shift that would give HSE06's gap without the coupling, and without excitons, local fields or phonons", "program": "dft", "known_error": "In our tests it missed 15 measured gaps of compounds of Tl, Pb or Bi by 0.4 eV on average, mostly too low, and eight refractive indices were 4% too high."}, "notes": ["Each transition is smeared by 0.1 eV, which limits how well an onset is placed.", "If this gap lies between the filled and the empty d levels of Ir, excitations within that shell can absorb light far below it.", "The onsets share the error of HSE06's gap. In our tests on nine compounds of Pd, Pt or Ir without moments, none an oxide, fluoride or chloride, HSE06 missed the measured gap by 0.3 eV on average, either way.", "The remaining notes are on the crystal's structure and ground state.", "The gap in r²SCAN is typically 20 to 30% too narrow, by our tests.", "With spin–orbit coupling a gap in r²SCAN is usually too narrow, so it needn't be nearer the real one than the gap without."], "values": {"refractive_index_at_long_wavelengths": 1.9, "electronic_permittivity": 3.59, "refractive_index_at_589_nm": 1.94, "abbe_number": 32, "onset_of_direct_absorption_at_1_per_μm_eV": 5.17, "onset_above_band_gap_eV": 0.74, "onset_of_direct_absorption_at_10_per_μm_eV": 5.68, "direct_absorption_at_589_nm_per_μm": 0, "efficiency_of_an_ideal_solar_cell_0.5_μm_thick_by_direct_absorption_percent": 0.0}, "structure": {"cell": {"a": 7.451}, "sites": [["Na", "4a", 0, 0, 0], ["Sr", "4b", 0.5, 0.5, 0.5], ["Ir", "4c", 0.25, 0.25, 0.25], ["H", "24g", 0.0258, 0.25, 0.25]], "relaxed_in": "r²SCAN", "starting_structure": "a calculated one, made by putting other elements into a structure from the Materials Project or the Crystallography Open Database and relaxing it with the learned potential PET-OMat"}, "ground_state": {"method": "r²SCAN", "program": "dft", "energy_above_hull_meV_per_atom": 0, "magnetic_order": "none"}, "notes_on_the_results": {"notes": ["Every transition is moved up by 1.00 eV, which without the coupling would make the least direct gap 4.75 eV, as in HSE06. The coupling narrows r²SCAN's least direct gap by 0.28 eV, to 3.47 eV, which the shift makes 4.47 eV. It narrows r²SCAN's band gap by 0.32 eV, and the same change turns the 4.75 eV in HSE06 into 4.43 eV.", "Direct absorption that is under 1 per μm, but can still matter in a thick piece, begins at the least direct gap of 4.47 eV.", "Up to 11 eV, the mean ε₂, smoothed by 0.1 eV, has peaks of 5.7 at 7.4 eV and 6.6 at 8.8 eV.", "Without the coupling, by the same functional and shift, absorption would reach 1 per μm at 5.14 eV, which is 0.39 eV above its band gap of 4.75 eV; the index at 589 nm would be 1.94; the Abbe number would be 32.4; a film's efficiency would be 0.0%."]}, "run_times": {"this_property": ["r²SCAN single point (9 atoms, 5×5×5 k-mesh): 4 s on 4 vCPUs (AMD EPYC).", "HSE06 single point (9 atoms, 4×4×4 k-mesh): 5 s on 16 vCPUs (AMD EPYC).", "r²SCAN+SOC single point with band energies (9 atoms, 5×5×5 k-mesh, with a search for the band edges over many further k-points): 5 s on 16 vCPUs (AMD EPYC).", "r²SCAN+SOC single point with independent-particle optics (9 atoms, 6×6×6 k-mesh, 36×36×36 k-mesh for the optics, 112 bands): 2.2 min on 16 vCPUs (AMD EPYC).", "r²SCAN single point with independent-particle optics (9 atoms, 6×6×6 k-mesh, 36×36×36 k-mesh for the optics, 56 bands): 46 s on 16 vCPUs (AMD EPYC).", "r²SCAN single point with independent-particle optics (9 atoms, 6×6×6 k-mesh, 56 bands, k·p interpolation between the k-points): 17 s on 4 vCPUs (AMD EPYC).", "Together these used 52 vCPU-minutes."]}}